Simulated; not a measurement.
{"formula": "MgZnSe2", "space_group": "Cm", "property": "Seebeck coefficient against doping and temperature", "of": {"carriers": "electrons"}, "method": {"name": "Boltzmann equation at a constant relaxation time, on HSE06's bands with spin–orbit coupling, as our own script fitted them to its levels and r²SCAN's", "program": "The DFT code and BoltzTraP2 26.3.1"}, "notes": ["BoltzTraP2 interpolated the bands from 244 k-points that symmetry leaves distinct, and misses further points near the edges by about 1 meV.", "Each mass is that of one parabolic band with as many electrons and the same conductivity or Seebeck coefficient.", "The values without an axis are for grains of all orientations side by side. In so low a symmetry the axes are the conductivity's principal ones, which are found anew at each doping and temperature.", "While one sign of carrier conducts, the coefficient depends on how the relaxation time changes with energy, and not on its length. The second set of values has scattering in proportion to the density of states, which in doped crystals missed measurements by more, nearly always falling short, and sometimes had the wrong sign.", "The highest power factor is sought among the dopings of 10¹⁷ to 10²¹ per cm³ that give the coefficient the carriers' own sign, and leave the Fermi level within 0.5 eV of the gap.", "Doping only moves the Fermi level in the static crystal's bands, which is crude at 10²¹ per cm³. Phonon drag and polarons are left out, and whether the crystal can be so doped or so heated isn't calculated.", "The remaining notes are on the crystal's structure and ground state.", "The gap in r²SCAN+rVV10 is typically 20 to 30% too narrow, by our tests."], "caution": "Some of these results are doubtful; see the notes after them.", "structure": {"cell": {"a": 13.558, "b": 4.078, "c": 7.106, "beta": 99.82}, "sites": [["Mg", "2a", 0, 0, 0], ["Mg", "2a", 0.2461, 0, 0.7402], ["Zn", "2a", 0.4944, 0, 0.492], ["Zn", "2a", 0.7483, 0, 0.2495], ["Se", "2a", 0.1913, 0, 0.0683], ["Se", "2a", 0.4371, 0, 0.8005], ["Se", "2a", 0.6781, 0, 0.5452], ["Se", "2a", 0.932, 0, 0.3161]], "relaxed_in": "r²SCAN+rVV10", "starting_structure": "a calculated one from the Alexandria database"}, "values": {"net_doping_per_cm3": [1e+18, 1e+19, 1e+20, 1e+21], "seebeck_coefficient_microvolt_per_K": {"300 K": [-271, -105, -27, null], "600 K": [-361, -176, -53, null], "900 K": [-415, -225, -79, null]}, "seebeck_coefficient_with_scattering_by_density_of_states_microvolt_per_K": {"300 K": [-223, -71, -11, null], "600 K": [-309, -130, -23, null], "900 K": [-360, -172, -37, null]}, "seebeck_coefficient_by_axis_microvolt_per_K": {"best conducting": {"300 K": [-272, -105, -27, null], "600 K": [-361, -176, -54, null], "900 K": [-416, -226, -80, null]}, "second": {"300 K": [-271, -105, -27, null], "600 K": [-361, -176, -54, null], "900 K": [-415, -225, -79, null]}, "third": {"300 K": [-271, -105, -26, null], "600 K": [-360, -175, -52, null], "900 K": [-414, -223, -77, null]}}, "conductivity_over_relaxation_time_1e18_per_ohm_m_s": {"300 K": [0.16, 1.5, 12, null], "600 K": [0.15, 1.4, 12, null], "900 K": [0.14, 1.4, 12, null]}, "conductivity_over_relaxation_time_by_axis_1e18_per_ohm_m_s": {"best conducting": {"300 K": [0.17, 1.6, 13, null], "600 K": [0.16, 1.5, 13, null], "900 K": [0.15, 1.5, 13, null]}, "second": {"300 K": [0.15, 1.5, 12, null], "600 K": [0.15, 1.4, 12, null], "900 K": [0.14, 1.4, 11, null]}, "third": {"300 K": [0.15, 1.4, 11, null], "600 K": [0.14, 1.4, 11, null], "900 K": [0.13, 1.3, 11, null]}}, "fermi_level_above_the_conduction_band_bottom_eV": {"300 K": [-0.01, 0.09, 0.39, null], "600 K": [-0.08, 0.06, 0.38, null], "900 K": [-0.18, 0.02, 0.37, null]}, "conductivity_mass_in_electron_masses": {"300 K": [0.18, 0.19, 0.23, null], "600 K": [0.19, 0.2, 0.24, null], "900 K": [0.2, 0.2, 0.24, null]}, "seebeck_mass_in_electron_masses": {"300 K": [0.17, 0.18, 0.19, null], "600 K": [0.18, 0.18, 0.19, null], "900 K": [0.18, 0.18, 0.2, null]}, "highest_power_factor_over_relaxation_time_1e10_W_per_m_K2_s": {"300 K": 1.7, "600 K": 4.7, "900 K": 8.3}, "doping_at_that_power_factor_per_cm3": {"300 K": 7e+18, "600 K": 2e+19, "900 K": 3e+19}, "seebeck_coefficient_at_that_power_factor_microvolt_per_K": {"300 K": -130, "600 K": -136, "900 K": -136}, "gap_of_these_bands_eV": 2.88}, "ground_state": {"method": "r²SCAN+rVV10", "program": "dft", "energy_above_hull_meV_per_atom": 26, "magnetic_order": "none"}, "notes_on_the_results": {"notes": ["The bands are r²SCAN's, corrected by a fit to HSE06's own levels at 48 k-points. Near the edges the fit misses a point that is left out of it by about 2 meV, on average.", "The bands have a gap of 2.88 eV, against a gap of 2.44 eV in r²SCAN with spin–orbit coupling.", "Within 0.3 eV of their bottom, the conduction bands have minima at Γ (one valley).", "A null Seebeck coefficient at one doping is where the Fermi level would lie over 0.5 eV beyond the gap, which wasn't calculated."], "on_the_method": {"known_error": "In our only tests with gaps over 1 eV in r²SCAN, on three oxides and TiCoSb, whose gaps reach 2.2 eV, it fell short of all 14 measured coefficients, typically by a third."}}, "run_times": {"this_property": ["r²SCAN single point, 2 runs (8 atoms): 10 s (60 k-points) and 20 s (225 k-points) on 4 vCPUs (AMD EPYC).", "r²SCAN single point with band energies, 2 runs (8 atoms, 60 k-points): 9 s (bands at 5 k-points) and 25 s (bands at 108 k-points) on 4 vCPUs (AMD EPYC).", "r²SCAN+SOC single point with band energies, 5 runs (8 atoms, 60 k-points): from 14 s (bands at 15 k-points) to 44 s (bands at 125 k-points) on 16 vCPUs (AMD EPYC), summing to 2.2 min.", "Gaussian-process model of a hybrid's correction to the bands, 3 runs: 2 s each on 4 vCPUs (AMD EPYC), summing to 6 s.", "HSE06+SOC single point with band energies, 2 runs (8 atoms, 16 k-points, light settings): 3.6 min (bands at 18 k-points) and 4.0 min (bands at 23 k-points) on 16 vCPUs (AMD EPYC).", "BoltzTraP2, band interpolation and Boltzmann transport (8 atoms, 16 bands, 244 irreducible k-points): 9 s on 4 vCPUs (AMD EPYC).", "BoltzTraP2, band interpolation and search for valleys (8 atoms, 16 bands, 244 irreducible k-points): 5 s on 4 vCPUs (AMD EPYC).", "Together these used 2.7 vCPU-hours."]}}